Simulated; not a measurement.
{"formula": "PtS2", "space_group": "P-3m1", "property": "relaxed structure and ground state", "method": {"name": "r²SCANh", "program": "dft", "in_general": "The crystal is relaxed with density functional theory in a plane-wave PAW code, using r²SCANh, a hybrid of r²SCAN with a tenth of exact exchange, with spin. DFT starts from a learned potential's guess (PET-MAD or PET-OMat) where that lies near the starting structure, and from the starting structure too where the guess goes far. A few collinear magnetic orders are tried wherever a moment survives, and the relaxation keeps the starting symmetry unless such an order lowers it. All this is at 0 K, for perfectly ordered crystals, without zero-point energy, spin–orbit coupling, a Hubbard U or long-range dispersion forces. Here r²SCAN relaxes each crystal first and searches its magnetic orders. r²SCANh then relaxes it again on a coarser k-mesh, and its energy is corrected to the usual mesh by the change that r²SCAN shows between the two. That leaves an error of about 2 meV per atom in an insulator, and up to 20 in a metal. Where both functionals give a crystal no moments and a gap of over 0.15 eV, and r²SCAN shows that the coarser mesh displaces its structure, that is corrected in the same way."}, "structure": {"cell": {"a": 3.532, "c": 5.73}, "sites": [["Pt", "1a", 0, 0, 0], ["S", "2d", "1/3", "2/3", 0.215]], "relaxed_in": "r²SCANh", "starting_structure": "a measured one from the Crystallography Open Database", "before_relaxation": {"space_group": "P-3m1", "cell": {"a": 3.537, "c": 5.019}, "sites": [["Pt", "1a", 0, 0, 0], ["S", "2d", "1/3", "2/3", 0.25]]}}, "values": {"volume_Å3_per_atom": 20.63, "density_g_per_cm3": 6.95, "formation_energy_eV_per_atom": -0.472, "band_gap_eV": 1.89, "least_direct_gap_eV": 2.04, "magnetic_order": "none"}, "measured": ["Measured at an unlisted temperature: a = 3.537 Å and c = 5.019 Å (Zeitschrift für Physikalische Chemie, Abteilung B: Chemie der Elementarprozesse, Aufbau der Materie 2, 349, 1929; COD 1541044). Cells that old were often given in kX units, and so may be 0.2% too short. The relaxed volume is 13.8% larger. In the measured cell, the relaxed fractional coordinates put every atom within 0.18 Å of its measured place."], "notes_on_the_results": {"notes": ["Relaxed PtS₂: space group P-3m1, 3 atoms in the primitive cell, 20.63 Å³ per atom, 6.95 g/cm³", "Neighbours: Pt has 6 S at 2.38 Å [PtS₆ octahedron, angles 84 to 96°]. S has 3 Pt at 2.38 Å. The shortest Pt–Pt distance is 3.53 Å.", "The strongest bonds, judged by their lengths, form layers, and the shortest contact between those is S–S at 3.85 Å.", "Formation energy: −0.472 eV per atom, from fcc Pt (space group Fm-3m, ferromagnetic in the lowest state that our search found in r²SCANh, unlike the real metal) and orthorhombic S₈ (space group Fddd).", "Magnetism: no moments.", "r²SCAN had relaxed the crystal to 20.41 Å³ per atom.", "Band gap (r²SCANh): 1.89 eV, indirect, from a point near k = (0, 0.18, 0.19) to a point near k = (0.01, 0.26, 0.31). At their nearest, the two edges' k-points lie 0.21 Å⁻¹ apart. The least direct gap is 2.04 eV, at a point near k = (0, 0.25, 0.29). On this structure r²SCAN's gap is 1.36 eV, and its least direct gap is 1.48 eV. Here k is in the reciprocal axes of the conventional cell."]}, "run_times": {"this_calculation": ["r²SCAN single point, 3 runs (3 atoms): from 2 s (108 k-points) to 11 s (864 k-points) on 4 vCPUs (Intel Xeon), summing to 19 s.", "r²SCAN relaxation, 2 runs (3 atoms): 17 s (240 k-points, 9 steps) and 24 s (756 k-points, 5 steps) on 4 vCPUs (Intel Xeon).", "r²SCANh relaxation (3 atoms, 108 k-points, 7 steps): 1.7 min on 16 vCPUs (Intel Xeon).", "r²SCAN single point with band energies, 3 runs (3 atoms, 196 k-points): from 3 s (bands at 61 k-points) to 4 s (bands at 119 k-points) on 4 vCPUs (Intel Xeon), summing to 10 s.", "r²SCANh single point with band energies, 2 runs (3 atoms, 288 k-points): 15 s (bands at 1 k-point) and 83 s (bands at 5 k-points) on 16 vCPUs.", "Together these used 58 vCPU-minutes."]}}